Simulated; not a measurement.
{"formula": "K2MnF5·H2O", "space_group": "P2_1/m", "property": "lattice thermal conductivity", "of": {"temperature_K": 300}, "method": {"name": "the phonons' Boltzmann equation with three-phonon, four-phonon and isotope scattering but none by spins, and wave-like tunnelling between branches, on forces from r²SCAN+U", "program": "The DFT code, phono3py 4.13 and FourPhonon 1.3, with our own scripts for the force constants", "known_error": "In our tests near 300 K, some in PBEsol, crystals that were too anharmonic for this method or had imaginary modes came out at 0.3 to 4 times the measured value."}, "notes": ["The forces are those of the antiferromagnetic state that was calculated, at 0 K. Heat that the spins carry is left out, and so is their scattering of phonons. That scattering would lower the lattice's part, above all where the spins are disordered. In our test at 300 K, MnF₂, MnO and MnTe, and NiO and Fe₂O₃ with a U, came out at 0.7 to 1.4 times their measured conductivities, but Cr₂O₃ at 3.4 times.", "An element's sites are numbered in the order in which the structure lists them.", "Wavevectors q are in the reciprocal axes of the conventional cell.", "The remaining notes are on the crystal's structure and ground state.", "In our tests on five chlorides and bromides, the gap in r²SCAN with a U was up to 1.5 eV too narrow. We have tested no fluoride, whose gap may be several eV too narrow.", "r²SCAN+U can choose the wrong magnetic order, or give one to a crystal that really has none."], "caution": "Some of these results are doubtful; see the notes after them.", "structure": {"cell": {"a": 5.87, "b": 8.254, "c": 6.102, "beta": 96.93}, "sites": [["K", "2e", 0.0853, 0.25, 0.5269], ["K", "2e", 0.4993, 0.25, 0.1023], ["Mn", "2a", 0, 0, 0], ["O", "2e", 0.5661, 0.25, 0.5533], ["H", "4f", 0.3663, 0.6551, 0.3691], ["F", "2e", 0.946, 0.25, 1.0171], ["F", "4f", 0.2016, 0.0112, 0.2639], ["F", "4f", 0.2436, 0.0329, 0.8394]], "relaxed_in": "r²SCAN+U (U = 1.7 eV on Mn)", "starting_structure": "a measured one from the Crystallography Open Database"}, "values": {"conductivity_W_per_m_K": null}, "ground_state": {"method": "r²SCAN+U", "program": "dft", "energy_above_hull_meV_per_atom": 0, "magnetic_order": "antiferromagnetic"}, "notes_on_the_results": {"notes": ["The conductivity isn't settled, since at 300 K the calculated widths of its phonons are on average 21.3% of their frequencies, counting none as over 100%, and we trust this perturbation theory only up to 8%. Without four-phonon scattering, whose calculated rates are unsure once they are so high, the mean width would be 9.2%. The fitted force constants give no imaginary phonon.", "The solution itself came to 0.96 W/(m K), as a mean over directions. That and the figures below may be far off, and count as no values. In our tests, crystals that were too anharmonic mostly came out at 0.4 to 0.9 times their measured conductivities, but CuI at 4 times. The force constants were fitted to the forces in 70 randomly displaced supercells, with Born charges found by perturbation theory with PBEsol+U, on the crystal as relaxed in that, with a U of 3.9 eV on Mn.", "By direction, the solution came to 0.63 W/(m K) along a, 1.50 along b and 0.70 along c, and its principal values are 0.49, 0.89 and 1.50. The lowest lies 37° from a.", "The heat capacity is 2.38 MJ/(m³ K). In displacements as large as classical thermal motion's, the cubic forces are 24% of the harmonic ones. The strongest bonds set that figure, which says little of a loosely held atom. Over all the modes, most of which carry little heat, the phonons' widths are on average 21.3% of their frequencies, and would be 9.2% without four-phonon scattering. Four-phonon collisions make 35% of the scattering of those that carry the heat.", "Half of the heat is carried by phonons below 73 cm⁻¹, and nine tenths below 350, in a spectrum that reaches 3610 and whose widest gap runs from 1650 to 3535. Half is carried by free paths of over 0.63 nm, in modes that hold 2.8% of the heat capacity. Half is carried by phonons that are faster than 1.8 km/s, and half by those that live longer than 0.37 ps. These medians follow whichever modes still carry the heat, so more scattering can raise them. Those figures are of the mean over directions. In the worst one, half of the heat is carried by modes that hold 2.0% of the heat capacity, and the carriers' velocities have a median component that way of 0.92 km/s, and their lifetimes a median of 0.35 ps. In the best, those are 1.9%, 1.7 km/s and 0.33 ps.", "By frequency, in steps of 50 cm⁻¹ from zero, the shares of the heat are 43, 14, 11, 5, 3, 4, 9 and 5%, with 5% above 400. By branch, counted from the lowest at each wavevector, the first 6 carry 12, 20, 5, 9, 3 and 3%, and the other 60 together 49%.", "These are the 8 modes with the largest shares of the heat on this mesh of 315 wavevectors, each with its number of equivalent wavevectors, its frequency, speed and lifetime, and their joint share: branch 4 at q = (0, 1/5, 0), ×2, 43 cm⁻¹, 4.6 km/s, 1.7 ps, 3.2%; branch 2 at q = (1/9, 0, 0), ×2, 18 cm⁻¹, 2.7 km/s, 6.4 ps, 3.0%; branch 2 at q = (0, 1/5, 0), ×2, 21 cm⁻¹, 2.6 km/s, 4.8 ps, 2.9%; branch 2 at q = (0, 0, 1/7), ×2, 17 cm⁻¹, 2.1 km/s, 5.4 ps, 2.1%; branch 1 at q = (0, 1/5, 0), ×2, 16 cm⁻¹, 1.9 km/s, 5.2 ps, 1.8%; branch 2 at q = (0, 1/5, 1/7), ×4, 23 cm⁻¹, 2.3 km/s, 2.3 ps, 1.8%; branch 1 at q = (1/9, 0, 0), ×2, 10 cm⁻¹, 1.8 km/s, 8.0 ps, 1.6%; branch 2 at q = (1/9, 1/5, 0), ×4, 26 cm⁻¹, 2.4 km/s, 1.9 ps, 1.5%. The modes nearest Γ also stand for the longer waves that the mesh misses, so their shares, and those of the lowest frequencies, depend on the mesh. The four-phonon rates are sampled at random, so the lifetime and share of a mode that is scattered mostly that way can be far off.", "It would be 20% higher without four-phonon scattering, the same with one isotope of each element, and the same by relaxation times, which treat every collision as resisting the flow. Tunnelling between modes gives 79% of it, or 0.76 W/(m K), which is left out of the shares of the heat above. Our own correction for the longest sound waves, which phono3py's mesh samples poorly, gives 2% of the conductivity. In grains of 100 nm, whose walls scatter every phonon, it is 0.95 W/(m K), or 99% as much. That includes 0.76 W/(m K) of tunnelling, which was calculated again with the walls' scattering added to the modes' widths. Of the heat in those grains, tunnelling aside, half is carried below 77 cm⁻¹ and nine tenths below 351, and the lowest three branches carry 36%. With tunnelling, the conductivity within such a grain is 0.63 W/(m K) along a, 1.49 along b and 0.70 along c. Tunnelling isn't calculated again for the mean values without four-phonon scattering and with one isotope of each element, but is held at 0.76 W/(m K).", "By the fitted force constants, the lowest optical mode at Γ is 29 cm⁻¹, with 59% of its kinetic energy on F (32% on F1 and 20% on F2) and 33% on K (25% on K1); and the lowest mode of the waves that double the cell, at q = (1/2, 0, 1/2), is 35 cm⁻¹, with 77% of its kinetic energy on F (32% on F2 and 25% on F1) and 15% on K. Under 40 cm⁻¹ the fit can be off by tens of cm⁻¹, and can hide a weak instability. A mode can be low because its atoms are heavy, so these shares needn't show which atom is held most loosely.", "At 300 K its phonons are strongly damped. Heat then also shifts their frequencies, which is left out, and can change the value by a third or more. The widths and the four-phonon share may be too high, and the conductivity too low, since the crystal has stiff bonds, with phonons up to 3610 cm⁻¹, and where such bonds swing, as in a molecular ion, this method can overstate four-phonon scattering. Hydrogen's zero-point motion is large, and its effect on the force constants is left out. In our test, r²SCAN gave LiH 1.5 times its measured conductivity, and NaH 3 times a pressed pellet's.", "A separate calculation of its harmonic spectrum, by frozen waves, found no imaginary mode at its own wavevectors."]}, "run_times": {"this_property": ["Drawing of randomly displaced supercells: 3 s on 4 vCPUs (AMD EPYC).", "r²SCAN+U single point, 74 runs (spin-polarised): from 12 s (110 atoms, 2 k-points) to 63 s (110 atoms, 2×2×2 k-mesh) on 16 vCPUs (AMD EPYC), summing to 34 min.", "PBEsol+U single point, 4 runs (22 atoms, spin-polarised): from 11 s (20 k-points, light settings) to 20 s (36 k-points) on 4 vCPUs (AMD EPYC), summing to 62 s.", "PBEsol+U single point (22 atoms, 126 k-points, spin-polarised): 20 s on 16 vCPUs (AMD EPYC).", "PBEsol+U search for the lowest filling of the orbitals, 2 runs (22 atoms, 8 k-points, spin-polarised, light settings): 11 s each on 4 vCPUs (AMD EPYC).", "PBEsol+U relaxation (22 atoms, 36 k-points, spin-polarised, 11 steps): 29 s on 16 vCPUs (AMD EPYC).", "PBEsol+U single point with band energies, 3 runs (22 atoms, 126 k-points, spin-polarised): from 21 s (bands at 54 k-points) to 33 s (bands at 133 k-points) on 16 vCPUs (AMD EPYC), summing to 76 s.", "PBEsol+U DFPT permittivity and Born charges with their ground state (22 atoms, 60 k-points, further k-points of its own for the field's response, spin-polarised): 55 s on 16 vCPUs (AMD EPYC).", "phono3py and FourPhonon, phonon Boltzmann transport with three-phonon scattering and randomly sampled four-phonon processes, after a fit of force constants to given forces (22 atoms, 315 three-phonon q-points): 6.1 min on 16 vCPUs (AMD EPYC).", "Together these used 12 vCPU-hours."]}}